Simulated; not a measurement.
{"material": "amorphous Y₂O₃ on 4H-SiC", "family": "amorphous insulators on GaN and silicon carbide", "design": {"channel": "4H-SiC", "host": "Y", "guest": null, "share": 0.3, "nitrogen": 0}, "what": "one cell of amorphous Y₂O₃", "formula": "Y40O60", "method": "Quenched from the melt with the learned potential PET-MAD, which also gave the vibrations, and relaxed with its cell in r²SCAN (our DFT code). The gap with vibrations is from one snapshot, so its difference from the gap at rest is noisy. A gap is at Γ. It passes over one filled level for every 20 anions, and up to as many empty ones that are spread over fewer than ten atoms. The optical permittivity is from r²SCAN in VASP.", "check_against_measurements": {"summary": "Barriers for holes were compared with 18 photoemission values from three groups, mostly of simple oxides on GaN. A change of insulator within one group's values was 0.63 eV off, against 1.03 eV for predicting no change, but among the metal oxides alone it was hardly better than predicting no change. Barriers for electrons failed the same check (1.6 eV off, no better than no change), and oxynitrides, the interface's own dipole and the other properties are unchecked.", "properties": {"barrier for holes": {"bar": "missed, with an error in a change of 0.63 eV, where 0.5 was allowed and predicting no change gives 1.03", "least_change_taken_as_resolved": "0.65 eV"}}, "failed": {"barrier for electrons": "an error in a change of 1.63 eV, against a bar of 0.50 and 1.60 for predicting no change"}}, "caveats": ["The hybrid's gaps of these glasses can miss those of real films by about 2 eV either way. Silica's is 9.9 eV against a measured 8.9 (Afanas'ev and Stesmans, 2000), and MgO's barriers on GaN are 2.3 eV for holes and 0.1 for electrons, against a measured 1.2 and 2.8 (Supardan and colleagues, 2019)."], "caution": "Some of these results are doubtful; see the notes after them.", "quench_ps": 13.8, "partly_crystallised": false, "density_g_cm3": 5.005, "optical_permittivity_zz": 3.794, "gap_ev": {"r2scan": 3.398, "hse06": 4.399, "dielectric_dependent_pbe0": 5.256, "dielectric_dependent_pbe0_with_vibrations": 5.252}, "cations": {"Y": {"anions_around": 6.2, "median_bond_angstrom": 2.286}}, "largest_force_left_ev_angstrom": 0.058, "structure_from_learned_potential": {"lattice_angstrom": [[11.52, 0.0, 0.0], [0.0, 11.52, 0.0], [0.0, 0.0, 11.52]], "sites_fractional": [["O", 0.4237, 0.582, 0.8468], ["Y", 0.6142, 0.2843, 0.2143], ["Y", 0.8222, 0.0278, 0.3665], ["Y", 0.132, 0.7895, 0.7414], ["O", 0.6322, 0.4005, 0.3674], ["O", 0.0904, 0.2733, 0.539], ["O", 0.2388, 0.3506, 0.7883], ["Y", 0.191, 0.0875, 0.2668], ["Y", 0.4571, 0.107, 0.4285], ["Y", 0.3838, 0.2235, 0.753], ["O", 0.8831, 0.3792, 0.4694], ["O", 0.2341, 0.77, 0.3779], ["Y", 0.7857, 0.6922, 0.5184], ["Y", 0.0205, 0.5016, 0.8671], ["O", 0.1642, 0.6053, 0.8116], ["O", 0.6938, 0.3142, 0.6764], ["O", 0.2045, 0.4946, 0.5448], ["O", 0.3147, 0.1259, 0.9065], ["Y", 0.8189, 0.7604, 0.2212], ["O", 0.7287, 0.8959, 0.9313], ["Y", 0.8393, 0.7285, 0.9326], ["Y", 0.7643, 0.4809, 0.7614], ["O", 0.1758, 0.2845, 0.3118], ["O", 0.7799, 0.1707, 0.2215], ["O", 0.4956, 0.4232, 0.1259], ["Y", 0.6507, 0.2033, 0.8548], ["O", 0.2549, 0.0822, 0.4563], ["Y", 0.0188, 0.4618, 0.5723], ["O", 0.9166, 0.1179, 0.5015], ["Y", 0.3365, 0.6158, 0.4511], ["O", 0.4612, 0.9441, 0.5337], ["O", 0.9969, 0.1218, 0.7431], ["Y", 0.8631, 0.2272, 0.6422], ["O", 0.446, 0.9134, 0.0268], ["O", 0.7288, 0.4304, 0.1576], ["O", 0.0146, 0.3516, 0.9836], ["O", 0.9761, 0.6191, 0.0173], ["Y", 0.8146, 0.4763, 0.3195], ["O", 0.428, 0.261, 0.5576], ["O", 0.0117, 0.0778, 0.2921], ["O", 0.5137, 0.8385, 0.7869], ["Y", 0.6097, 0.9705, 0.6592], ["Y", 0.2994, 0.5184, 0.7139], ["O", 0.6462, 0.0454, 0.4561], ["Y", 0.3256, 0.3607, 0.196], ["O", 0.9704, 0.6421, 0.5395], ["Y", 0.8523, 0.3087, 0.067], ["O", 0.2254, 0.4534, 0.0527], ["O", 0.9592, 0.6321, 0.2825], ["Y", 0.0933, 0.075, 0.5915], ["O", 0.9558, 0.3848, 0.2238], ["O", 0.3475, 0.4585, 0.3527], ["Y", 0.5694, 0.5853, 0.2188], ["O", 0.4496, 0.5331, 0.5898], ["O", 0.6935, 0.6871, 0.0935], ["O", 0.7135, 0.6456, 0.3468], ["O", 0.2148, 0.9441, 0.1448], ["O", 0.4681, 0.7091, 0.3332], ["O", 0.3001, 0.7201, 0.6253], ["Y", 0.0423, 0.7612, 0.4163], ["O", 0.2368, 0.9697, 0.7018], ["O", 0.644, 0.799, 0.5723], ["O", 0.4454, 0.6712, 0.0863], ["O", 0.5104, 0.0857, 0.7715], ["O", 0.7545, 0.0803, 0.7288], ["Y", 0.7356, 0.0221, 0.089], ["Y", 0.5692, 0.7813, 0.9691], ["Y", 0.2615, 0.3249, 0.4726], ["Y", 0.0638, 0.5336, 0.1551], ["O", 0.8667, 0.8393, 0.4009], ["Y", 0.9927, 0.2537, 0.3635], ["Y", 0.5798, 0.3992, 0.5449], ["O", 0.2574, 0.1982, 0.1152], ["Y", 0.4144, 0.0841, 0.0974], ["O", 0.501, 0.3303, 0.8452], ["Y", 0.0919, 0.8397, 0.0435], ["O", 0.2339, 0.8111, 0.9063], ["O", 0.9358, 0.3944, 0.7257], ["Y", 0.5567, 0.4731, 0.9512], ["Y", 0.2857, 0.8891, 0.5298], ["O", 0.1873, 0.6953, 0.1298], ["Y", 0.341, 0.8074, 0.2046], ["O", 0.4435, 0.2101, 0.2655], ["O", 0.5894, 0.1496, 0.0534], ["O", 0.0848, 0.8805, 0.56], ["O", 0.823, 0.1414, 0.9661], ["O", 0.6987, 0.9143, 0.2451], ["O", 0.8925, 0.6171, 0.7915], ["Y", 0.8863, 0.0119, 0.845], ["O", 0.9081, 0.8703, 0.0939], ["O", 0.7274, 0.3754, 0.9212], ["O", 0.9898, 0.8481, 0.8612], ["Y", 0.5402, 0.674, 0.6958], ["Y", 0.1854, 0.2715, 0.9559], ["Y", 0.2886, 0.6298, 0.9772], ["O", 0.4285, 0.9645, 0.2869], ["Y", 0.5748, 0.8637, 0.3867], ["O", 0.6544, 0.6266, 0.855], ["O", 0.6836, 0.5575, 0.6088], ["Y", 0.3626, 0.949, 0.8456]]}, "structure_after_r2scan": {"lattice_angstrom": [[11.532, -0.241, -0.306], [-0.241, 11.437, 0.335], [-0.306, 0.335, 11.383]], "sites_fractional": [["O", 0.437, 0.5915, 0.8639], ["Y", 0.5935, 0.2899, 0.2129], ["Y", 0.8182, 0.0396, 0.3608], ["Y", 0.0714, 0.7446, 0.7442], ["O", 0.6191, 0.4061, 0.3693], ["O", 0.1085, 0.2733, 0.5397], ["O", 0.2335, 0.3315, 0.7895], ["Y", 0.1743, 0.1031, 0.2504], ["Y", 0.4442, 0.1066, 0.4171], ["Y", 0.3762, 0.2092, 0.7381], ["O", 0.8909, 0.3785, 0.4785], ["O", 0.232, 0.776, 0.3874], ["Y", 0.7916, 0.6954, 0.5197], ["Y", 0.0466, 0.4668, 0.8961], ["O", 0.1743, 0.5874, 0.8038], ["O", 0.713, 0.3141, 0.6772], ["O", 0.2175, 0.4962, 0.5469], ["O", 0.3155, 0.1039, 0.9022], ["Y", 0.8099, 0.7641, 0.2246], ["O", 0.7485, 0.8844, 0.9756], ["Y", 0.8459, 0.7001, 0.9486], ["Y", 0.7877, 0.484, 0.7653], ["O", 0.172, 0.2906, 0.3021], ["O", 0.7516, 0.176, 0.22], ["O", 0.4728, 0.4389, 0.1148], ["Y", 0.6495, 0.2142, 0.8409], ["O", 0.2493, 0.0631, 0.4309], ["Y", 0.0354, 0.4649, 0.5795], ["O", 0.9237, 0.1184, 0.5064], ["Y", 0.3428, 0.6222, 0.4583], ["O", 0.4643, 0.9405, 0.5227], ["O", 0.0173, 0.1133, 0.7681], ["Y", 0.8746, 0.228, 0.6449], ["O", 0.4925, 0.9441, 0.0126], ["O", 0.7123, 0.4263, 0.1509], ["O", 0.008, 0.2928, 0.9735], ["O", 0.9283, 0.5306, 0.0195], ["Y", 0.8033, 0.4736, 0.3213], ["O", 0.4267, 0.257, 0.5449], ["O", 0.9935, 0.0943, 0.2771], ["O", 0.5324, 0.8415, 0.7854], ["Y", 0.6141, 0.977, 0.6499], ["Y", 0.3203, 0.5023, 0.7297], ["O", 0.6475, 0.0551, 0.4527], ["Y", 0.2966, 0.3716, 0.1688], ["O", 0.9853, 0.6533, 0.5708], ["Y", 0.8493, 0.3144, 0.0724], ["O", 0.1837, 0.4893, 0.0515], ["O", 0.9483, 0.6269, 0.321], ["Y", 0.1017, 0.0747, 0.6002], ["O", 0.947, 0.3962, 0.2325], ["O", 0.3429, 0.4801, 0.3302], ["Y", 0.546, 0.5846, 0.2315], ["O", 0.4562, 0.5227, 0.5936], ["O", 0.6822, 0.6716, 0.106], ["O", 0.7099, 0.6475, 0.3515], ["O", 0.2249, 0.9616, 0.1362], ["O", 0.4682, 0.7175, 0.3416], ["O", 0.3506, 0.7188, 0.6273], ["Y", 0.0437, 0.7686, 0.4264], ["O", 0.2771, 0.0298, 0.6804], ["O", 0.6594, 0.805, 0.5733], ["O", 0.4366, 0.7021, 0.0974], ["O", 0.5166, 0.0888, 0.7621], ["O", 0.762, 0.0796, 0.7303], ["Y", 0.6728, 0.0355, 0.0858], ["Y", 0.5769, 0.777, 0.9745], ["Y", 0.2725, 0.3403, 0.457], ["Y", 0.0422, 0.572, 0.1659], ["O", 0.8749, 0.8467, 0.4017], ["Y", 0.9965, 0.2622, 0.3688], ["Y", 0.5819, 0.3966, 0.5548], ["O", 0.2345, 0.207, 0.0863], ["Y", 0.3927, 0.0941, 0.087], ["O", 0.4999, 0.3482, 0.8073], ["Y", 0.1085, 0.8521, 0.0287], ["O", 0.2288, 0.8121, 0.89], ["O", 0.9525, 0.3913, 0.7313], ["Y", 0.5721, 0.4661, 0.9534], ["Y", 0.289, 0.8873, 0.5471], ["O", 0.1911, 0.7109, 0.1239], ["Y", 0.339, 0.8137, 0.2171], ["O", 0.4123, 0.2169, 0.2548], ["O", 0.5601, 0.189, 0.0451], ["O", 0.0964, 0.8754, 0.5855], ["O", 0.7911, 0.137, 0.9716], ["O", 0.7054, 0.918, 0.2434], ["O", 0.9272, 0.6227, 0.801], ["Y", 0.8707, 0.0103, 0.8694], ["O", 0.957, 0.7559, 0.1079], ["O", 0.7314, 0.3753, 0.9158], ["O", 0.9766, 0.848, 0.8714], ["Y", 0.5472, 0.6773, 0.6941], ["Y", 0.1482, 0.2022, 0.9058], ["Y", 0.2913, 0.6397, 0.9772], ["O", 0.449, 0.9727, 0.2688], ["Y", 0.5787, 0.8727, 0.3858], ["O", 0.6755, 0.624, 0.857], ["O", 0.6917, 0.5587, 0.6135], ["Y", 0.3784, 0.9436, 0.8372]]}, "notes_on_the_results": {"known_limit": "Against 12 measured cases on GaN and SiC, ten of this method's conduction edges were within about 0.8 eV, as often high as low. MgO's was about 3 eV too low, and that of an oxide of Al and Ti 1.5 eV too high. So a change in the barrier for electrons between insulators was no better than predicting none. "}, "run_times": ["r²SCAN and HSE06 on the channel's crystal in our DFT code (8 atoms): 8 s on 16 vCPUs (Intel Xeon).", "melt, quench and vibrations of the glass with PET-MAD, 6 runs (100 atoms): 794 to 1,457 s each on 4 vCPUs (AMD EPYC, Intel Xeon).", "r²SCAN relaxation of the glass in our DFT code, 6 runs (100 atoms): 71 to 793 s each on 16 vCPUs (AMD EPYC, Intel Xeon).", "levels of the glass in our DFT code, once with HSE06 and twice with dielectric-dependent PBE0, 6 runs (100 atoms): 268 to 374 s each on 16 vCPUs (AMD EPYC, Intel Xeon).", "melt and quench of the insulator on the channel with PET-MAD, 10 runs (270 atoms): 804 to 2,612 s each on 16 vCPUs (AMD EPYC, Intel Xeon).", "r²SCAN relaxation of the stack in our DFT code, 10 runs (366 atoms): 204 to 384 s each on 16 vCPUs (AMD EPYC, Intel Xeon)."]}